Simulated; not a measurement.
{"formula": "Ca2Hf3S8", "space_group": "C2/m", "property": "relaxed structure and formation energy", "method": {"name": "r²SCAN", "program": "dft", "known_error": "On compounds other than oxides and halides in our tests, it missed measured formation enthalpies by 0.06 eV per atom and volumes by 1.6% on average. Its competing phases and elements may have used any of our builds. Put on one zero, their energies agreed within 0.13 meV per atom in nine of ten, but about one magnetic run in fifty ended in another state."}, "notes": ["A learned potential took the relaxation's first steps, and DFT finished it. No distortion of lower symmetry was looked for, except any that an order of spins or orbitals brings, so the crystal may be unstable against one.", "The values with spin–orbit coupling rest on a further run, with no atom moved. All the others leave it out.", "The hull is built from a list of measured and predicted phases of these elements, in the same method. Most of those were relaxed by a learned potential and then loosely by DFT, which in a few left the potential's cell as it was.", "In our tests the cohesive energies of 22 transition metals missed by 0.4 eV per atom on average, and a compound carries its elements' errors in proportion.", "A label such as Hf1 counts that element's sites, in the structure's order.", "The formation energy is relative to fcc Ca, hcp Hf and orthorhombic S₈.", "Our list of phases has no other structure of this formula, so none was compared.", "The gap in r²SCAN is typically 20 to 30% too narrow, by our tests."], "values": {"formation_energy_eV_per_atom": -1.989, "energy_above_hull_meV_per_atom": 21, "cohesive_energy_eV_per_atom": 5.6, "band_gap_eV": 1.9, "gap_is_direct": false, "least_direct_gap_eV": 2.06, "density_g_per_cm3": 4.63, "volume_Å3_per_atom": 24.05, "magnetic_order": "none", "formation_energy_with_spin_orbit_eV_per_atom": -1.987, "band_gap_with_spin_orbit_eV": 1.89, "least_direct_gap_with_spin_orbit_eV": 2.03, "dimensions_of_bonding": 3, "is_polar": false, "nearest_neighbours_Å": {"Hf–S": 2.47, "Ca–S": 2.82}, "neighbours": {"Ca": "6 S at 2.82 to 2.89 Å [CaS₆ trigonal prism]", "Hf1": "6 S (4 at 2.53 and 2 at 2.54 Å) [HfS₆ octahedron, angles 87 to 93°]", "Hf2": "6 S (2 at 2.47, 2 at 2.54 and 2 at 2.65 Å) [HfS₆ octahedron, angles 84 to 96°]", "S1": "3 Hf (1 at 2.54 and 2 at 2.65 Å) and 1 Ca at 2.89 Å", "S2": "2 Hf at 2.47 Å (92° apart) and 1 Ca at 2.85 Å", "S3": "2 Hf at 2.53 and 2.54 Å (96° apart) and 2 Ca at 2.82 and 2.84 Å"}, "shortest_distances_of_other_pairs_Å": {"Hf–Hf": 3.54}, "lowest_mixture_of_other_formulas": [{"formula": "HfS2", "space_group": "P-3m1", "share_of_atoms": 0.615, "formation_energy_eV_per_atom": -1.804, "structure_is_from": "the Materials Project"}, {"formula": "Ca6HfS8", "space_group": "Fm-3m", "share_of_atoms": 0.385, "formation_energy_eV_per_atom": -2.338, "structure_is_by_analogy": true}], "energy_above_that_mixture_meV_per_atom": 21}, "structure": {"cell": {"a": 13.799, "b": 7.497, "c": 6.39, "beta": 108.93}, "sites": [["Ca", "4i", 0.2614, 0, 0.8394], ["Hf", "2a", 0, 0, 0], ["Hf", "4h", 0, 0.2636, 0.5], ["S", "4i", 0.1072, 0, 0.4069], ["S", "4i", 0.3875, 0, 0.5629], ["S", "8j", 0.1108, 0.2336, 0.9029]], "relaxed_in": "r²SCAN", "before_relaxation": {"source": "a calculated one from the Alexandria database", "space_group": "C2/m", "cell": {"a": 13.826, "b": 7.518, "c": 6.406, "beta": 108.79}, "sites": [["Ca", "4i", 0.2609, 0, 0.8395], ["Hf", "2a", 0, 0, 0], ["Hf", "4h", 0, 0.2634, 0.5], ["S", "4i", 0.1073, 0, 0.4063], ["S", "4i", 0.3877, 0, 0.5636], ["S", "8j", 0.1109, 0.2337, 0.9024]]}}, "notes_on_the_results": {"notes": ["Through its 6 S, Ca shares edges with 2 Ca and 3 Hf, and corners with 7 Hf. Through its 6 S, Hf1 shares edges with 2 Ca and 4 Hf, and corners with 6 Ca. Through its 6 S, Hf2 shares edges with 2 Ca and 4 Hf, and corners with 4 Ca.", "No moments survive from a start with parallel spins.", "The band gap is indirect, from a point near k = (0, 0.44, 0) to a point near k = (0, 0.07, 0.5). The least direct gap lies at Γ. Here k is in the reciprocal axes of the conventional cell."]}, "run_times": {"relaxation_and_ground_state": ["The learned potential PET-MAD, first guess at the structure, which DFT may not use (13 atoms): 9 s on 4 vCPUs (AMD EPYC).", "r²SCAN single point, 3 runs (13 atoms): from 8 s (24 k-points) to 21 s (135 k-points) on 4 vCPUs (AMD EPYC), summing to 43 s.", "r²SCAN relaxation (13 atoms, 32 k-points, 5 steps): 9 s on 16 vCPUs (AMD EPYC).", "r²SCAN single point with band energies, 2 runs (13 atoms, 32 k-points): 11 s (bands at 84 k-points) and 15 s (bands at 93 k-points) on 16 vCPUs (AMD EPYC).", "r²SCAN single point with band energies (13 atoms, 32 k-points, bands at 34 k-points): 16 s on 4 vCPUs (AMD EPYC).", "r²SCAN+SOC single point with band energies (13 atoms, 24 k-points, bands at 13 k-points): 12 s on 16 vCPUs (AMD EPYC).", "Together these used 17 vCPU-minutes."]}}